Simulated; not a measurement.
{"formula": "SrNbO3", "space_group": "Pm-3m", "property": "a calculation that gave no result", "of": {"calculation": "a core-hole calculation", "settings": {"element": "O", "functional": "hse06"}}, "method": {"name": "a core-hole calculation in HSE06, for the crystal as relaxed in r²SCAN", "program": "dft"}, "notes": ["The remaining notes are on the crystal's structure and ground state.", "A measured crystal that otherwise matches it is reported with a distortion to a lower symmetry, which the calculated one lacks."], "structure": {"cell": {"a": 4.038}, "sites": [["Sr", "1a", 0, 0, 0], ["Nb", "1b", 0.5, 0.5, 0.5], ["O", "3c", 0, 0.5, 0.5]], "relaxed_in": "r²SCAN", "starting_structure": "a calculated one from the Materials Project"}, "ground_state": {"method": "r²SCAN", "program": "dft", "energy_above_hull_meV_per_atom": 4, "magnetic_order": "none"}, "notes_on_the_results": {"notes": ["The DFT code gave no binding energy, since with the hole the supercell's moments or occupations changed by more than it allows for a hole."]}, "run_times": {"this_calculation": ["HSE06 single point (5 atoms, 432 k-points): 12 s on 16 vCPUs (AMD EPYC).", "HSE06 ΔSCF core-level binding energy from a ground state and a spin-polarised core-hole run, with its final state rejected (40 atoms, 54 k-points): 21 min on 32 vCPUs (AMD EPYC).", "Together these used 11 vCPU-hours."]}}